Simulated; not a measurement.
{"material": "amorphous SiO₂/largely crystalline HfO₂ with an oxide layer of 50% Ga and 50% Sn, at 3.6×10¹⁴ cations/cm²", "family": "thinner and thicker dipole layers between amorphous silica and largely crystalline hafnia", "design": {"dopant": "Sn", "codopant": "Ga", "share": 50, "cations": 4}, "added_cations_1e14_per_cm2": {"Ga": 1.81, "Sn": 1.81}, "method": "Learned potentials made this structure. NEP89 quenched the two films, and PET-MAD relaxed them, and then, with every mass set to 25 u, melted the middle of the stack at 5000 K, held it at 3200 K for 4.5 ps, cooled it to 1400 K in 9 ps and then to 100 K, and relaxed it. r²SCAN at 500 eV (PAW, Γ point, dipole correction) then relaxed it for up to 12 steps, towards 0.12 eV/Å. Atoms tagged 0 stayed where the potentials put them, and those tagged 2 moved as one body. The undoped stacks' and crystalline oxides' values were calculated beforehand in the DFT code, with the same PAW files. A threshold shift is the vacuum step of a blank, which is the same stack with a layer of HfO₂, less this stack's. The blank's layer has as many cations as this one. What HSE06 adds to the blank is taken from a blank with eight. No cell was tested for whether bonds still join the silica to the hafnia.", "check_against_measurements": "At this dose the method failed its check. With La, Al and Y, mean shifts from the blank were 0.165 V off, where predicting no shift gives 0.166, though the three came out in the measured order. From the stack with no layer, which wasn't the check's zero, they were 0.05 V off. The measured values were interpolated or scaled from other doses, and the other elements and quantities are unchecked at this one. No measured shift was compared for Ga. No measured shift was compared for Sn.", "limits": "There is no silicon channel, gate metal or fixed charge, and the layer was put at the interface by hand. The potentials have no explicit long-range electrostatics. PET-MAD's energies favour large dipoles more than r²SCAN's do, so it probably exaggerates differences between layers. The slab's free faces can set its gap. The melt's height is fixed by an assumed volume for each oxide, which the added thickness mostly repeats.", "note": "This is one small glass. Its step scatters from glass to glass by 0.6 to 1.2 V, depending on the layer, so only the mean of many is a prediction. A state's shares are as the DFT code divides it among the atoms, and another division would give other shares.", "zero_of_the_shifts": "The blank only adds HfO₂ to HfO₂, which should shift nothing, yet its vacuum step lies 0.21 ± 0.05 V from that of the stack with no layer, for an unknown cause. So the zero of these shifts is unsure by about that much, and those from the blank were mostly more negative than the measured ones.", "threshold_shift_of_all_cells_V": {"mean": 0.028, "standard_error": 0.079, "cells": 119, "mean_from_the_stack_with_no_layer": 0.277}, "r2SCAN": {"vacuum_step_hafnia_less_silica_eV": -0.445, "slab_gap_eV": 3.686, "highest_filled_state_shares": {"O": 0.95, "Si": 0.0, "Hf": 0.05, "Ga": 0.0, "Sn": 0.0}, "lowest_empty_state_shares": {"O": 0.57, "Si": 0.05, "Hf": 0.11, "Ga": 0.07, "Sn": 0.2}, "threshold_shift_V": -0.478, "largest_force_left_eV_per_angstrom": 0.254, "dopants": {"Ga": {"effective_coordination_number": 4.17, "oxygen_bond_angstrom": 1.887, "share_of_its_oxygens_on_Si": 0.33, "share_of_its_oxygens_on_Hf": 0.56}, "Sn": {"effective_coordination_number": 5.07, "oxygen_bond_angstrom": 2.021, "share_of_its_oxygens_on_Si": 0.5, "share_of_its_oxygens_on_Hf": 0.5}}, "Si_O_Si_bridges": 39, "oxygens_on_one_Si": 18, "O_O_bonds": 0}, "structure_from_the_learned_potentials": {"cell_angstrom": [10.5, 10.5, 28.0], "elements": "O O Si Si Si O O O Si O O Si O O Si O Si O Si Si O O O O O Si O Si O O O O Si O Si Si O O Si O O O O Si O O O O O O Si O O Si O O O O O O Si O Si O Si Si O O O Si Si O O O O O O O Hf O O Hf O Hf O Hf Hf O Hf O Hf Hf O O Hf O O O Hf O O O O O O Hf O O Hf O O Hf O O Hf O Hf O Hf O Hf Hf Hf O Hf O Hf O O O Hf O O O O O O O O O Hf O O Hf O Ga O O Sn O O O O Ga Sn", "tags": "11100011100110011011101000011110000000100010011110101111001111101011100022111121112122111221121122212221122111211111211112212211121212112211111211111111111", "positions_angstrom": [[8.292, 8.897, 10.686], [0.246, 2.143, 12.396], [0.731, 6.489, 11.117], [5.177, 0.056, 6.966], [10.236, 8.836, 7.352], [8.065, 0.122, 8.666], [3.021, 3.092, 12.881], [0.853, 4.989, 11.833], [6.761, 3.002, 11.18], [1.141, 4.42, 7.746], [4.697, 5.555, 5.786], [0.558, 0.656, 11.81], [4.264, 0.466, 13.381], [2.021, 5.082, 5.381], [1.091, 3.98, 6.18], [1.035, 8.896, 18.183], [4.823, 9.761, 12.51], [6.965, 6.523, 6.929], [9.053, 9.971, 9.775], [4.86, 5.036, 9.647], [1.276, 6.377, 9.595], [5.476, 10.496, 8.529], [7.815, 6.774, 9.303], [4.266, 1.364, 6.567], [8.49, 2.088, 6.937], [3.159, 6.142, 5.912], [2.283, 10.496, 5.596], [5.206, 0.822, 9.878], [9.748, 0.481, 10.831], [1.857, 0.484, 10.851], [4.874, 6.51, 10.492], [9.384, 10.019, 6.556], [2.674, 8.983, 6.11], [4.204, 9.258, 6.687], [2.622, 1.268, 6.58], [8.585, 3.684, 6.593], [8.774, 4.814, 7.773], [2.877, 6.382, 7.499], [2.272, 1.552, 9.67], [6.706, 0.15, 6.36], [2.934, 7.616, 5.228], [1.292, 8.655, 6.941], [0.082, 8.539, 14.89], [8.154, 0.487, 7.087], [1.854, 2.555, 6.001], [9.638, 6.427, 10.904], [3.279, 4.703, 9.39], [3.422, 10.372, 17.484], [3.877, 1.782, 9.862], [9.471, 7.399, 7.16], [4.355, 6.812, 12.043], [7.084, 4.106, 6.002], [7.644, 7.057, 12.247], [9.889, 3.552, 15.457], [6.487, 1.746, 10.194], [6.186, 9.137, 13.096], [10.009, 3.853, 5.746], [5.543, 4.683, 8.149], [3.778, 8.425, 12.37], [0.259, 4.276, 14.376], [8.289, 7.287, 10.784], [5.437, 6.652, 13.251], [2.319, 1.051, 17.322], [2.164, 1.002, 8.139], [6.723, 7.651, 13.462], [2.068, 5.464, 8.562], [1.162, 2.733, 9.847], [5.054, 10.179, 10.983], [8.314, 3.458, 11.055], [8.352, 6.4, 7.792], [6.032, 5.204, 6.676], [10.206, 9.215, 8.933], [9.38, 3.284, 21.128], [1.874, 10.145, 20.509], [10.103, 1.802, 19.21], [7.055, 6.425, 17.537], [7.365, 7.735, 14.951], [9.529, 6.718, 16.868], [3.317, 8.545, 20.958], [1.102, 7.891, 11.77], [8.274, 4.012, 15.657], [7.854, 8.224, 16.856], [9.959, 8.628, 22.772], [5.859, 3.535, 19.846], [1.905, 1.55, 22.434], [3.086, 1.508, 20.771], [7.407, 1.98, 14.74], [4.945, 5.579, 19.881], [10.304, 3.462, 11.084], [4.134, 3.327, 20.924], [8.692, 1.365, 20.923], [9.931, 10.358, 18.466], [8.009, 0.454, 18.997], [6.816, 4.701, 21.668], [6.158, 0.037, 19.749], [0.804, 0.658, 16.85], [9.771, 6.978, 20.887], [7.218, 7.691, 22.699], [5.942, 6.565, 21.747], [1.631, 6.663, 17.142], [9.885, 10.12, 20.632], [1.51, 3.5, 20.634], [1.986, 8.596, 22.588], [6.791, 2.057, 20.766], [4.383, 6.956, 17.026], [0.632, 6.871, 22.348], [1.728, 6.76, 20.649], [2.23, 1.84, 18.789], [5.529, 7.252, 18.768], [2.418, 4.718, 18.778], [1.898, 4.975, 22.657], [5.018, 2.087, 16.875], [3.053, 2.118, 16.369], [3.497, 7.964, 19.05], [9.949, 10.478, 14.975], [6.818, 1.3, 16.443], [8.725, 5.188, 20.889], [10.393, 3.865, 16.972], [0.755, 3.374, 18.781], [5.413, 2.695, 14.967], [0.247, 7.178, 18.839], [3.029, 5.121, 20.948], [0.517, 3.333, 22.328], [3.04, 4.708, 15.394], [8.388, 8.488, 21.294], [9.901, 1.368, 22.616], [2.85, 8.457, 17.135], [9.988, 5.171, 19.081], [9.027, 9.86, 16.661], [7.385, 10.281, 21.292], [3.502, 5.166, 17.148], [9.921, 5.159, 22.669], [0.741, 10.267, 13.17], [5.402, 8.336, 20.51], [7.379, 6.851, 20.243], [6.371, 9.007, 18.069], [3.947, 6.711, 22.009], [4.313, 10.469, 21.196], [9.583, 2.014, 15.151], [8.221, 0.268, 14.124], [8.45, 4.994, 17.501], [5.131, 1.635, 18.939], [5.098, 3.918, 17.686], [0.693, 10.218, 22.222], [3.102, 5.908, 12.306], [4.517, 2.299, 13.415], [1.403, 6.519, 14.172], [7.658, 4.205, 19.11], [1.781, 8.432, 13.536], [2.772, 8.795, 15.188], [9.094, 8.36, 18.818], [6.41, 2.53, 12.72], [5.681, 4.131, 10.717], [0.46, 6.889, 15.672], [2.156, 4.694, 13.618]]}, "structure_after_r2SCAN": {"cell_angstrom": [10.5, 10.5, 28.0], "elements": "O O Si Si Si O O O Si O O Si O O Si O Si O Si Si O O O O O Si O Si O O O O Si O Si Si O O Si O O O O Si O O O O O O Si O O Si O O O O O O Si O Si O Si Si O O O Si Si O O O O O O O Hf O O Hf O Hf O Hf Hf O Hf O Hf Hf O O Hf O O O Hf O O O O O O Hf O O Hf O O Hf O O Hf O Hf O Hf O Hf Hf Hf O Hf O Hf O O O Hf O O O O O O O O O Hf O O Hf O Ga O O Sn O O O O Ga Sn", "tags": "11100011100110011011101000011110000000100010011110101111001111101011100022111121112122111221121122212221122111211111211112212211121212112211111211111111111", "positions_angstrom": [[8.323, 8.873, 10.708], [0.259, 2.128, 12.365], [0.634, 6.404, 11.085], [5.177, 0.056, 6.966], [10.236, 8.836, 7.352], [8.065, 0.122, 8.666], [2.947, 3.003, 12.593], [0.691, 4.888, 11.81], [6.669, 2.958, 11.155], [1.141, 4.42, 7.746], [4.697, 5.555, 5.786], [0.496, 0.61, 11.816], [3.978, 0.298, 13.176], [2.021, 5.082, 5.381], [1.091, 3.98, 6.18], [0.725, 8.43, 18.0], [4.682, 9.601, 12.413], [6.965, 6.523, 6.929], [9.04, 9.958, 9.773], [4.828, 5.002, 9.608], [1.214, 6.329, 9.58], [5.476, 10.496, 8.529], [7.774, 6.805, 9.262], [4.266, 1.364, 6.567], [8.49, 2.088, 6.937], [3.159, 6.142, 5.912], [2.283, 10.496, 5.596], [5.191, 0.757, 9.897], [9.682, 0.523, 10.815], [1.77, 0.398, 10.832], [4.836, 6.499, 10.353], [9.384, 10.019, 6.556], [2.674, 8.983, 6.11], [4.204, 9.258, 6.687], [2.622, 1.268, 6.58], [8.585, 3.684, 6.593], [8.774, 4.814, 7.773], [2.877, 6.382, 7.499], [2.234, 1.488, 9.691], [6.706, 0.15, 6.36], [2.934, 7.616, 5.228], [1.292, 8.655, 6.941], [-0.136, 8.178, 14.696], [8.154, 0.487, 7.087], [1.854, 2.555, 6.001], [9.539, 6.361, 10.882], [3.254, 4.647, 9.348], [3.081, 9.884, 17.485], [3.835, 1.669, 9.948], [9.471, 7.399, 7.16], [4.216, 6.725, 11.869], [7.084, 4.106, 6.002], [7.453, 6.99, 12.138], [9.686, 3.319, 15.258], [6.441, 1.738, 10.126], [5.942, 8.954, 13.174], [10.009, 3.853, 5.746], [5.543, 4.683, 8.149], [3.654, 8.298, 12.169], [-0.019, 4.454, 14.453], [8.218, 7.263, 10.757], [5.234, 6.456, 13.116], [2.07, 0.608, 17.167], [2.164, 1.002, 8.139], [6.509, 7.451, 13.386], [2.068, 5.464, 8.562], [1.122, 2.671, 9.816], [5.167, 10.067, 10.962], [8.226, 3.4, 11.078], [8.352, 6.4, 7.792], [6.032, 5.204, 6.676], [10.206, 9.215, 8.933], [9.068, 2.818, 20.947], [1.562, 9.679, 20.328], [9.796, 1.337, 19.043], [6.772, 5.988, 17.372], [7.173, 7.389, 14.846], [9.271, 6.277, 16.684], [3.005, 8.079, 20.777], [0.969, 7.808, 11.739], [8.05, 3.695, 15.416], [7.629, 7.8, 16.767], [9.647, 8.163, 22.592], [5.565, 3.085, 19.706], [1.593, 1.084, 22.253], [2.774, 1.043, 20.59], [7.224, 1.793, 14.614], [4.644, 5.133, 19.725], [10.208, 3.346, 11.007], [3.822, 2.861, 20.743], [8.379, 0.9, 20.743], [9.652, 9.909, 18.321], [7.708, -0.037, 18.836], [6.503, 4.235, 21.488], [5.848, -0.431, 19.577], [0.534, 0.258, 16.686], [9.459, 6.513, 20.706], [6.905, 7.226, 22.518], [5.63, 6.099, 21.567], [1.345, 6.21, 16.908], [9.573, 9.654, 20.452], [1.198, 3.035, 20.454], [1.674, 8.131, 22.407], [6.484, 1.589, 20.6], [4.086, 6.517, 16.83], [0.319, 6.405, 22.167], [1.416, 6.294, 20.468], [1.93, 1.419, 18.611], [5.233, 6.792, 18.587], [2.082, 4.28, 18.594], [1.585, 4.51, 22.476], [4.822, 1.736, 16.741], [2.862, 1.609, 16.196], [3.185, 7.479, 18.871], [9.726, 10.178, 14.89], [6.759, 1.275, 16.416], [8.412, 4.722, 20.708], [10.092, 3.415, 16.819], [0.438, 2.913, 18.616], [5.19, 2.298, 14.833], [-0.036, 6.698, 18.622], [2.716, 4.655, 20.768], [0.205, 2.867, 22.148], [2.813, 4.209, 15.202], [8.075, 8.022, 21.113], [9.589, 0.902, 22.435], [2.549, 8.02, 16.978], [9.659, 4.722, 18.904], [8.756, 9.459, 16.506], [7.072, 9.816, 21.111], [3.164, 4.758, 16.97], [9.609, 4.693, 22.488], [0.573, 10.158, 13.133], [5.089, 7.87, 20.33], [7.067, 6.39, 20.06], [6.065, 8.556, 17.907], [3.635, 6.246, 21.828], [4.0, 10.003, 21.015], [9.555, 1.816, 14.753], [7.996, 0.041, 14.085], [8.146, 4.558, 17.334], [4.848, 1.187, 18.761], [4.773, 3.54, 17.543], [0.381, 9.752, 22.041], [2.96, 5.786, 11.998], [4.325, 2.095, 13.257], [1.554, 6.368, 14.113], [7.347, 3.742, 18.926], [1.604, 8.297, 13.516], [2.634, 8.707, 15.096], [8.803, 7.889, 18.638], [6.257, 2.414, 12.645], [5.621, 4.115, 10.706], [0.177, 6.346, 15.36], [2.116, 4.582, 13.392]]}, "run_times": ["melt and quench of 2 cells with the learned potential PET-MAD, 64 runs (155 atoms): 1,915 to 4,981 s each on 4 vCPUs (AMD EPYC, Intel Xeon).", "r²SCAN relaxation, 128 runs (155 atoms): 108 to 999 s each on 16 vCPUs (AMD EPYC, Intel Xeon).", "HSE06 single point, 4 runs (155 atoms): 549 to 798 s each on 16 vCPUs (AMD EPYC, Intel Xeon)."]}